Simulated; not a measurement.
{"formula": "Eu5Pb3", "space_group": "I4/mcm", "property": "relaxed structure and formation energy", "method": {"name": "r²SCAN", "program": "our DFT code", "known_error": "On alloys and other crystals with few anions or none in our tests, it missed measured formation enthalpies by 0.05 eV per atom and volumes by 1.5% on average. Its competing phases and elements may have used any of our builds. Put on one zero, their energies agreed within 0.13 meV per atom in nine of ten, but about one magnetic run in fifty ended in another state."}, "notes": ["A learned potential took the relaxation's first steps, and DFT finished it. No distortion of lower symmetry was looked for, except any that an order of spins or orbitals brings, so the crystal may be unstable against one.", "The values with spin–orbit coupling rest on a further run, with no atom moved and the spins started along c. All the others leave it out. In our tests on six compounds, our DFT code and VASP differed by 0.01 eV per atom on average in the coupling's effect on the formation energy.", "The hull is built from a list of measured and predicted phases of these elements, in the same method. Most of those were relaxed by a learned potential and then loosely by DFT, which in a few left the potential's cell as it was.", "Without spin–orbit coupling, which lowers free atoms of Tl, Pb, Bi and Po, the cohesive energy is too high.", "A label such as Eu1 counts that element's sites, in the structure's order.", "The formation energy is relative to distorted bcc Eu (antiferromagnetic in r²SCAN) and fcc Pb.", "r²SCAN puts Eu's filled 4f levels too high, which narrows the gap of a compound of divalent Eu or closes it, and its volume can be 5% too small.", "r²SCAN can choose the wrong magnetic order in a metal."], "caution": "Some of these results are doubtful; see the notes after them.", "structure": {"cell": {"a": 12.92, "c": 6.461}, "sites": [["Eu", "4b", 0, 0.5, 0.25], ["Eu", "16k", 0.0848, 0.2175, 0], ["Pb", "4a", 0, 0, 0.25], ["Pb", "8h", 0.1585, 0.6585, 0]], "relaxed_in": "r²SCAN", "before_relaxation": {"source": "a measured one from the Crystallography Open Database", "space_group": "I4/mcm", "cell": {"a": 13.184, "c": 6.214}, "sites": [["Eu", "4b", 0, 0.5, 0.25], ["Eu", "16k", 0.085, 0.215, 0], ["Pb", "4a", 0, 0, 0.25], ["Pb", "8h", 0.16, 0.66, 0]]}}, "values": {"formation_energy_eV_per_atom": -0.695, "energy_above_hull_meV_per_atom": 0, "cohesive_energy_eV_per_atom": 3.12, "band_gap_eV": 0.0, "states_at_fermi_level_per_eV_per_atom": null, "unenhanced_sommerfeld_coefficient_mJ_per_K2_per_mol_of_atoms": null, "density_g_per_cm3": 8.51, "volume_Å3_per_atom": 33.7, "magnetic_order": "antiferromagnetic", "net_moment_μB_per_formula_unit": 0.0, "formation_energy_with_spin_orbit_eV_per_atom": -0.734, "band_gap_with_spin_orbit_eV": 0.0, "states_at_fermi_level_with_spin_orbit_per_eV_per_atom": null, "dimensions_of_bonding": 3, "is_polar": false, "nearest_neighbours_Å": {"Eu–Eu": 3.23, "Pb–Pb": 3.23, "Eu–Pb": 3.32}, "neighbours": {"Eu1": "10 Eu (2 at 3.23 and 8 at 4.14 Å) and 4 Pb at 3.32 Å", "Eu2": "6 Pb at 3.40 to 3.73 Å and 7 Eu at 3.61 to 4.14 Å", "Pb1": "2 Pb at 3.23 Å and 8 Eu at 3.42 Å", "Pb2": "10 Eu at 3.32 to 3.73 Å"}, "lowest_mixture_of_other_formulas": [{"formula": "Eu2Pb", "space_group": "Pnma", "share_of_atoms": 0.625, "formation_energy_eV_per_atom": -0.684}, {"formula": "Eu5Pb4", "space_group": "Pnma", "share_of_atoms": 0.375, "formation_energy_eV_per_atom": -0.703, "structure_is_by_analogy": true}], "energy_above_that_mixture_meV_per_atom": -4}, "measured": ["Measured at an unlisted temperature: a = 13.184 Å and c = 6.214 Å (Franceschi, Journal of the Less-Common Metals 22, 249, 1970; COD 1524379). The relaxed volume is 0.1% smaller. In the measured cell, the relaxed fractional coordinates put every atom within 0.04 Å of its measured place. One Eu atom's 2 nearest Eu in the measured crystal lie at a mean of 3.11 Å, and in the relaxed one the same atoms lie at a mean of 3.23 Å. One Pb atom's 2 nearest Pb in the measured crystal lie at a mean of 3.11 Å, and in the relaxed one the same atoms lie at a mean of 3.23 Å. Either the calculation or the measurement may be at fault, since published coordinates are often much less sure than the cell.", "Measured: density 8.35 g/cm³ (W5Si3 type).", "Measured: volume 33.75 Å³/atom (diffraction)."], "notes_on_the_results": {"notes": ["Learned potentials relaxed some other structures of this formula and put them higher, and DFT didn't calculate them, so one may still be lower. The nearest is in space group P6_3/mcm, and is estimated to lie about 30 meV per atom higher.", "The relaxed crystal is itself among the listed phases, and the Materials Project or the COD lists a sample in its space group.", "No value is given for the states at the Fermi level or the Sommerfeld coefficient, since the states vary too steeply with energy there for an average to describe them."]}, "run_times": {"relaxation_and_ground_state": ["Our DFT code, r²SCAN single point (16 atoms, 24 k-points, spin-polarised): 45 s on 4 vCPUs (AMD EPYC).", "Our DFT code, r²SCAN single point, 76 runs (spin-polarised): from 11 s to 75 s (both of those: 16 atoms, 81 k-points, light settings) on 16 vCPUs, summing to 41 min.", "Our DFT code, r²SCAN relaxation, 3 runs (spin-polarised, 5 steps): from 31 s (16 atoms, 81 k-points) to 69 s (32 atoms, 80 k-points) on 16 vCPUs (AMD EPYC), summing to 2.6 min.", "Our DFT code, r²SCAN single point (16 atoms, 81 k-points, spin-polarised, light settings): 81 s on 16 vCPUs (AMD EPYC).", "Our DFT code, r²SCAN single point with band energies (32 atoms, 80 k-points, bands at 33 k-points, spin-polarised): 83 s on 16 vCPUs (AMD EPYC).", "Our DFT code, r²SCAN single point with density of states (32 atoms, 45 k-points, 360-point k-mesh for the density of states, spin-polarised): 91 s on 16 vCPUs (AMD EPYC).", "Our DFT code, r²SCAN+SOC single point with density of states (32 atoms, 45 k-points, 360-point k-mesh for the density of states): 4.7 min on 16 vCPUs (AMD EPYC).", "Together these used 14 vCPU-hours."]}}